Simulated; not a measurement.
{"formula": "Bi2Ta6O19", "space_group": "P6_3/mcm", "property": "band gap", "method": {"name": "HSE06, without phonons or spin–orbit coupling, but for the values that name the coupling", "program": "dft", "known_error": "In our tests HSE06 closed several narrow gaps, of up to 0.3 eV, and an optical one of 0.75 eV. A zero can also be false where the real crystal has a lower symmetry."}, "notes": ["The calculation keeps the crystal's symmetry, so it could miss a gap that needs orbitals or charges to order, or atoms to pair."], "caution": "The crystal's structure or ground state is in some doubt; see the notes after the results.", "values": {"band_gap_eV": 0.0, "band_gap_with_spin_orbit_eV": 0.0}, "structure": {"cell": {"a": 6.274, "c": 20.36}, "sites": [["Bi", "4d", "1/3", "2/3", 0], ["Ta", "12k", 0.3558, 0, 0.1574], ["O", "6g", 0.4011, 0, 0.25], ["O", "8h", "1/3", "2/3", 0.1497], ["O", "12k", 0.2422, 0, 0.6554], ["O", "12k", 0.4015, 0, 0.0581]], "relaxed_in": "r²SCAN", "starting_structure": "a calculated one from the Materials Project"}, "ground_state": {"method": "r²SCAN", "program": "dft", "energy_above_hull_meV_per_atom": 37, "band_gap_eV": 0.0, "band_gap_with_spin_orbit_eV": 0.0, "magnetic_order": "none"}, "notes_on_the_results": {"notes": ["The bands touch, cross or nearly do, so any gap is under 0.05 eV.", "The band edges aren't followed once the gap has closed, so how far the bands overlap or have crossed is unknown.", "When HSE06 is made self-consistent with spin–orbit coupling, any gap is still under 0.05 eV.", "The remaining notes are on the crystal's structure and ground state.", "The ground state's bands, in r²SCAN, touch or overlap only slightly, and that functional can close a real gap."]}, "run_times": {"this_property": ["HSE06 single point with band energies (54 atoms, 32 k-points, bands at 2 k-points): 1.7 min on 32 vCPUs (AMD EPYC).", "HSE06 single point (54 atoms, 32 k-points): 3.0 min on 32 vCPUs (AMD EPYC).", "HSE06+SOC single point with band energies (54 atoms, 32 k-points, bands at 1 k-point): 41 min on 16 vCPUs (Intel Xeon).", "Together these used 13 vCPU-hours."]}}